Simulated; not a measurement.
{"formula": "C26H20CoN10S2", "space_group": "C2/m", "property": "electric field gradients and quadrupole couplings", "method": {"name": "r²SCAN+rVV10", "program": "dft", "known_error": "In our tests on 74 crystals, none a known magnet or with a U, 83 quadrupole couplings lay typically 10% from the measured ones, but small ones can be far off, and in four salts with nearly degenerate d orbitals Fe's Mössbauer splittings were mostly 1.6 to 3 times too large."}, "notes": ["The gradients are for atoms at rest. Vzz is the tensor's principal value of largest size. A coupling is the size of eQVzz/h, for the isotope's tabulated quadrupole moment Q (Stone, IAEA, INDC(NDS)-0833, 2021). A site's number counts its element's sites in the structure's order.", "The gradients are those of the magnetic state, whose order, uneven filling of the orbitals or slight distortion can give a site a gradient or an asymmetry that the structure's symmetry forbids. Where it makes a site's atoms differ, the largest is given. An NQR line leaves out the hyperfine field of that order, which would split it.", "Our tests had no ²H, and no ¹⁴N in a molecule. Where water or a CH₃, NH₃ or NH₄ group turns, a measured coupling is an average, and can be far smaller.", "The remaining notes are on the crystal's structure and ground state.", "Without a U, the gap in r²SCAN+rVV10 of a compound with moments on an open d shell can be several times too narrow.", "r²SCAN+rVV10 can choose the wrong magnetic order, or give one to a crystal that really has none."], "caution": "Some of these results are doubtful; see the notes after them.", "values": {"sites": {"Co": {"Vzz_1e21_V_per_m2": 11.9, "asymmetry": 0.2, "Vzz_axis": "at 57° to its shortest bond (to N)", "isotope": "59Co", "quadrupole_coupling_size_MHz": 121, "highest_NQR_line_MHz": 25.9}, "C1": {"Vzz_1e21_V_per_m2": 3.32, "asymmetry": 0.12}, "C2": {"Vzz_1e21_V_per_m2": 2.25, "asymmetry": 0.09}, "C3": {"Vzz_1e21_V_per_m2": -3.19, "asymmetry": 0.06}, "C4": {"Vzz_1e21_V_per_m2": -2.94, "asymmetry": 0.28}, "C5": {"Vzz_1e21_V_per_m2": 2.43, "asymmetry": 0.29}, "C6": {"Vzz_1e21_V_per_m2": -2.27, "asymmetry": 0.9}, "C7": {"Vzz_1e21_V_per_m2": -2.02, "asymmetry": 0.26}, "C8": {"Vzz_1e21_V_per_m2": -2.05, "asymmetry": 0.37}, "N1": {"Vzz_1e21_V_per_m2": -2.91, "asymmetry": 0.06, "isotope": "14N", "quadrupole_coupling_size_MHz": 1.44, "highest_NQR_line_MHz": 1.1}, "N2": {"Vzz_1e21_V_per_m2": -5.17, "asymmetry": 0.17, "isotope": "14N", "quadrupole_coupling_size_MHz": 2.55, "highest_NQR_line_MHz": 2.02}, "N3": {"Vzz_1e21_V_per_m2": -6.12, "asymmetry": 0.22, "isotope": "14N", "quadrupole_coupling_size_MHz": 3.03, "highest_NQR_line_MHz": 2.43}, "H1": {"Vzz_1e21_V_per_m2": 2.8, "asymmetry": 0.07, "isotope": "2H", "quadrupole_coupling_size_MHz": 0.193, "highest_NQR_line_MHz": 0.148}, "H2": {"Vzz_1e21_V_per_m2": 2.88, "asymmetry": 0.09, "isotope": "2H", "quadrupole_coupling_size_MHz": 0.199, "highest_NQR_line_MHz": 0.154}, "H3": {"Vzz_1e21_V_per_m2": 2.97, "asymmetry": 0.1, "isotope": "2H", "quadrupole_coupling_size_MHz": 0.205, "highest_NQR_line_MHz": 0.159}, "H4": {"Vzz_1e21_V_per_m2": 2.88, "asymmetry": 0.07, "isotope": "2H", "quadrupole_coupling_size_MHz": 0.199, "highest_NQR_line_MHz": 0.153}, "H5": {"Vzz_1e21_V_per_m2": 2.92, "asymmetry": 0.09, "isotope": "2H", "quadrupole_coupling_size_MHz": 0.202, "highest_NQR_line_MHz": 0.156}, "H6": {"Vzz_1e21_V_per_m2": 2.99, "asymmetry": 0.07, "isotope": "2H", "quadrupole_coupling_size_MHz": 0.207, "highest_NQR_line_MHz": 0.159}, "S": {"Vzz_1e21_V_per_m2": 21.3, "asymmetry": 0.02, "isotope": "33S", "quadrupole_coupling_size_MHz": 35.8, "highest_NQR_line_MHz": 17.9}}}, "structure": {"cell": {"a": 7.118, "b": 17.105, "c": 10.418, "beta": 107.76}, "sites": [["Co", "2a", 0, 0, 0], ["C", "4h", 0, 0.1614, 0.5], ["C", "4h", 0, 0.3246, 0.5], ["C", "4i", 0.2151, 0, 0.7651], ["C", "8j", 0.074, 0.283, 0.6192], ["C", "8j", 0.0778, 0.2017, 0.6201], ["C", "8j", 0.1109, 0.3052, 0.8611], ["C", "8j", 0.2098, 0.3594, 0.953], ["C", "8j", 0.2347, 0.1116, 0.2334], ["N", "4i", 0.1281, 0, 0.845], ["N", "8j", 0.1476, 0.3241, 0.7423], ["N", "8j", 0.1931, 0.0898, 0.1065], ["H", "4h", 0, 0.098, 0.5], ["H", "4h", 0, 0.3878, 0.5], ["H", "8j", 0.0182, 0.2564, 0.8673], ["H", "8j", 0.1433, 0.1701, 0.7132], ["H", "8j", 0.1812, 0.0845, 0.3089], ["H", "8j", 0.2153, 0.3666, 0.0567], ["S", "4i", 0.3336, 0, 0.6543]], "relaxed_in": "r²SCAN+rVV10", "starting_structure": "a measured one from the Crystallography Open Database"}, "ground_state": {"method": "r²SCAN+rVV10", "program": "dft", "energy_above_hull_meV_per_atom": 224, "magnetic_order": "antiferromagnetic", "kind_of_order_is_decided_in_this_method": false}, "notes_on_the_results": {"notes": ["By Löwdin's projections, Co's d orbitals hold 7.25 electrons, and dxy + dx²−y² − (dxz + dyz)/2 − dz² is +0.44, with z along the axis of Vzz. These counts move charge from anions to cations, so they compare only between sites with like neighbours, and to about 0.03 electron. A positive imbalance makes Vzz more positive, but uneven p orbitals, which aren't counted, often outweigh it.", "Where the asymmetry is near 1, Vzz's sign and axis say little.", "The remaining notes are on the crystal's structure and ground state.", "Its volume ends 5% smaller than in the measured structure from which it began. The calculation leaves out thermal and zero-point expansion."]}, "run_times": {"this_property": ["r²SCAN+rVV10 single point with electric field gradients (118 atoms, 40 k-points, spin-polarised): 3.6 min on 16 vCPUs (AMD EPYC).", "r²SCAN+rVV10 single point (118 atoms, 40 k-points, spin-polarised): 5.3 min on 16 vCPUs (AMD EPYC).", "Together these used 2.4 vCPU-hours."]}}